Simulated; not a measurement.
{"formula": "Cs2(O2)F6", "space_group": "P1", "property": "electric field gradients and quadrupole couplings", "method": {"name": "r²SCAN", "program": "dft", "known_error": "In our tests on 74 crystals, 83 quadrupole couplings of various elements lay typically 10% from the measured ones, and within 25% four times in five, though small ones can be far off."}, "notes": ["The gradients are for atoms at rest. Vzz is the tensor's principal value of largest size. A coupling is the size of eQVzz/h, for the isotope's tabulated quadrupole moment Q (Stone, IAEA, INDC(NDS)-0833, 2021). A site's number counts its element's sites in the structure's order.", "The remaining notes are on the crystal's structure and ground state.", "DFT overbinds the F₃⁻ ion. In our test of the free ion, F⁻ and F₂ bind by 1.03 eV in CCSD(T), but by 1.76 in r²SCAN and 1.24 in HSE06. So a crystal that holds it can seem more stable than it is, by about that difference for each ion. In our tests on three salts of Br₃⁻ and I₃⁻, which are measured from the solid halogens, r²SCAN and HSE06 differed by under 0.1 eV, against 0.6 to 0.7 for those of F₃⁻.", "The gap of a halide in r²SCAN is typically 25 to 35% too narrow, by our tests."], "caution": "The crystal's structure or ground state is in some doubt; see the notes after the results.", "values": {"sites": {"Cs1": {"Vzz_1e21_V_per_m2": 4.68, "asymmetry": 0.8, "isotope": "133Cs", "quadrupole_coupling_size_MHz": 0.388, "highest_NQR_line_MHz": 0.078}, "Cs2": {"Vzz_1e21_V_per_m2": 9.37, "asymmetry": 0.24, "isotope": "133Cs", "quadrupole_coupling_size_MHz": 0.777, "highest_NQR_line_MHz": 0.166}, "O1": {"Vzz_1e21_V_per_m2": -21.2, "asymmetry": 0.63, "Vzz_axis": "along b", "isotope": "17O", "quadrupole_coupling_size_MHz": 13.1, "highest_NQR_line_MHz": 3.68}, "O2": {"Vzz_1e21_V_per_m2": -16.9, "asymmetry": 0.21, "Vzz_axis": "at 81° to its shortest bond (to O)", "isotope": "17O", "quadrupole_coupling_size_MHz": 10.5, "highest_NQR_line_MHz": 3.11}, "F1": {"Vzz_1e21_V_per_m2": 37.2, "asymmetry": 0.02}, "F2": {"Vzz_1e21_V_per_m2": 54.5, "asymmetry": 0.0}, "F3": {"Vzz_1e21_V_per_m2": 25.4, "asymmetry": 0.01}, "F4": {"Vzz_1e21_V_per_m2": 29.9, "asymmetry": 0.05}, "F5": {"Vzz_1e21_V_per_m2": 16.8, "asymmetry": 0.1}, "F6": {"Vzz_1e21_V_per_m2": 19.5, "asymmetry": 0.11}}}, "structure": {"cell": {"a": 5.598, "b": 6.473, "c": 6.263, "alpha": 62.91, "beta": 88.33, "gamma": 89.88}, "sites": [["Cs", "1a", 0, 0, 0], ["Cs", "1a", 0.4846, 0.2916, 0.391], ["O", "1a", 0.8053, 0.6118, 0.752], ["O", "1a", 0.9475, 0.6812, 0.5953], ["F", "1a", 0.4585, 0.7158, 0.4865], ["F", "1a", 0.4865, 0.929, 0.2105], ["F", "1a", 0.5058, 0.1705, 0.9181], ["F", "1a", 0.9386, 0.4961, 0.0214], ["F", "1a", 0.982, 0.0071, 0.5052], ["F", "1a", 0.9894, 0.4427, 0.5076]], "relaxed_in": "r²SCAN", "starting_structure": "a calculated one from the Alexandria database"}, "ground_state": {"method": "r²SCAN", "program": "dft", "energy_above_hull_meV_per_atom": 29, "magnetic_order": "none"}, "notes_on_the_results": {"notes": ["By Löwdin's projections, O1's p orbital along the axis of Vzz holds 1.59 electrons, and the two across it 1.16 each on average; O2's p orbital along the axis of Vzz holds 1.52 electrons, and the two across it 1.17 each on average. These counts move charge from anions to cations, so they compare only between sites with like neighbours, and to about 0.03 electron. In our tests such counts followed large changes of a gradient, but not always those of about 10%.", "The remaining notes are on the crystal's structure and ground state.", "The crystal's relaxation moved far from the starting structure."]}, "run_times": {"this_property": ["r²SCAN single point with electric field gradients (10 atoms, 216 k-points): 9 s on 16 vCPUs (AMD EPYC).", "r²SCAN single point (10 atoms, 216 k-points): 20 s on 16 vCPUs (Intel Xeon).", "Together these used 7.7 vCPU-minutes."]}}